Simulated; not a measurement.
{"material": "amorphous SiO₂/largely crystalline HfO₂ with an oxide layer of 75% Ce and 25% Eu", "family": "dipole layers between amorphous silica and largely crystalline hafnia", "design": {"dopant": "Eu", "codopant": "Ce", "share": 75}, "added_cations_1e14_per_cm2": {"Ce": 5.44, "Eu": 1.81}, "method": "Learned potentials made this structure. NEP89 quenched the two films, and PET-MAD relaxed them, and then, with every mass set to 25 u, melted the middle of the stack at 5000 K, held it at 3200 K for 4.5 ps, cooled it to 1400 K in 9 ps and then to 100 K, and relaxed it. r²SCAN in VASP at 420 eV (PAW, Γ point, dipole correction) then relaxed it for up to 12 steps, towards 0.12 eV/Å. Atoms tagged 0 stayed where the potentials put them, and those tagged 2 moved as one body. A threshold shift is the vacuum step of a blank, which is the same stack with a layer of HfO₂, less this stack's. The learned potential is poor for open 4f shells, so it melted Y in place of Eu, and only the DFT relaxation tells the two apart. There Eu is trivalent, with its 4f electrons held in the core, so their levels are left out of the gap. Our DFT code has no PAW file of Eu, Gd or Yb with 4f in the core, so VASP calculated these cells. The undoped ones are our DFT code's.", "check_against_measurements": "This method missed its check: for six elements, differences between mean shifts were 0.32 V off, where 0.25 was allowed and predicting no change gives 0.44. That supports a large change's direction, and not its size. The other quantities are unchecked. No measured shift was compared for Ce. No measured shift was compared for Eu.", "limits": "There is no silicon channel, gate metal or fixed charge, and the layer was put at the interface by hand. The potentials have no explicit long-range electrostatics. PET-MAD's energies favour large dipoles more than r²SCAN's do, so it probably exaggerates differences between layers. The slab's free faces can set its gap. The melt's height is fixed by an assumed volume for each oxide, which the added thickness mostly repeats.", "note": "This is one small glass. Its step scatters from glass to glass by 0.6 to 1.2 V, depending on the layer, so only the mean of many is a prediction. A state's shares are of its weight inside VASP's PAW spheres, and another division would give other shares.", "zero_of_the_shifts": "The blank only adds HfO₂ to HfO₂, which should shift nothing, yet its vacuum step lies 0.26 ± 0.05 V from that of the stack with no layer, for an unknown cause. So the zero of these shifts is unsure by about that much, and those from the blank were mostly more negative than the measured ones.", "threshold_shift_of_all_cells_V": {"mean": -0.483, "standard_error": 0.062, "cells": 123, "mean_from_the_stack_with_no_layer": -0.203}, "r2SCAN": {"vacuum_step_hafnia_less_silica_eV": -1.605, "slab_gap_eV": 1.23, "highest_filled_state_shares": {"O": 0.91, "Si": 0.0, "Hf": 0.02, "Ce": 0.01, "Eu": 0.06}, "lowest_empty_state_shares": {"O": 0.01, "Si": 0.0, "Hf": 0.0, "Ce": 0.99, "Eu": 0.0}, "threshold_shift_V": 0.034, "largest_force_left_eV_per_angstrom": 0.479, "dopants": {"Ce": {"effective_coordination_number": 4.46, "oxygen_bond_angstrom": 2.214, "share_of_its_oxygens_on_Si": 0.38, "share_of_its_oxygens_on_Hf": 0.62}, "Eu": {"effective_coordination_number": 5.25, "oxygen_bond_angstrom": 2.305, "share_of_its_oxygens_on_Si": 0.78, "share_of_its_oxygens_on_Hf": 0.44}}, "Si_O_Si_bridges": 39, "oxygens_on_one_Si": 18, "O_O_bonds": 0}, "structure_from_the_learned_potentials": {"cell_angstrom": [10.5, 10.5, 30.0], "elements": "O Si Si O O Si Si O O Si O O O O O O Si Si O O O O O Si O O O O O Si O O Si Si Si O O O O O Si O Si O O Si O Si O O O O O O Si Si Si O Si O Si O O O O O Si Si Si O O O O O O O Hf O O Hf Hf O Hf O Hf O O Hf O O O Hf O O Hf O Hf O O Hf O O O O Hf O O O Hf Hf O O O Hf O Hf O Hf O O O Hf O Hf O Hf O O O Hf O O Hf O O Hf O Hf O O O Hf O O Ce Eu O Ce O O O Ce O Ce O O O O O O Ce Ce O O Eu O O", "tags": "01110110100100100000110011110000010110001101001101000110001101001101100012212112121121211212222111121122221221122221211121122112121112212211212211111111111111111111111", "positions_angstrom": [[3.617, 1.126, 7.595], [1.443, 1.68, 11.089], [8.08, 0.753, 12.086], [8.199, 0.947, 10.483], [2.63, 7.328, 5.769], [5.607, 7.044, 12.322], [3.216, 5.949, 16.687], [6.095, 4.151, 6.006], [0.455, 8.327, 12.439], [1.507, 3.139, 6.391], [9.418, 0.23, 6.222], [2.078, 8.277, 10.263], [2.141, 4.634, 6.152], [0.182, 6.115, 6.214], [6.04, 2.956, 10.42], [10.441, 2.784, 6.059], [6.279, 2.517, 6.196], [1.749, 6.162, 6.545], [7.219, 9.412, 7.074], [8.988, 1.961, 8.145], [1.546, 0.613, 12.312], [7.192, 3.833, 12.799], [2.459, 2.173, 5.495], [8.832, 9.543, 7.175], [6.905, 7.758, 12.91], [5.89, 6.194, 10.93], [8.737, 7.311, 11.126], [2.351, 6.695, 12.592], [9.32, 8.074, 6.779], [2.61, 7.685, 8.864], [4.846, 8.746, 6.535], [6.202, 2.205, 7.795], [6.778, 5.261, 6.996], [8.449, 8.06, 12.512], [9.443, 6.507, 7.15], [0.226, 1.266, 10.085], [6.589, 1.326, 12.417], [1.699, 2.822, 7.986], [9.465, 6.393, 8.782], [7.808, 2.2, 5.744], [4.305, 2.411, 18.662], [4.889, 6.35, 13.57], [3.26, 8.761, 6.312], [0.599, 6.244, 10.771], [5.09, 1.649, 5.479], [9.194, 1.832, 6.521], [2.768, 1.707, 10.116], [1.419, 7.437, 11.49], [9.324, 9.931, 8.674], [9.044, 4.654, 10.766], [3.969, 6.852, 9.178], [2.619, 8.9, 7.79], [6.53, 4.688, 8.496], [1.198, 3.132, 11.793], [6.078, 2.875, 12.045], [3.077, 2.262, 8.622], [6.088, 8.315, 7.442], [6.265, 6.781, 6.951], [9.538, 6.095, 10.352], [2.469, 6.28, 15.257], [3.602, 1.123, 5.964], [6.807, 3.016, 15.671], [8.343, 5.433, 6.651], [1.749, 6.509, 8.152], [8.496, 9.701, 12.474], [9.252, 1.539, 12.897], [5.746, 3.326, 8.873], [9.343, 0.919, 9.351], [5.163, 7.408, 10.084], [5.972, 8.356, 9.074], [3.092, 10.142, 5.462], [4.138, 3.494, 8.722], [6.211, 7.76, 18.912], [0.245, 7.88, 22.515], [0.294, 9.631, 24.47], [2.219, 5.245, 17.802], [1.66, 9.63, 22.995], [1.709, 6.163, 20.9], [4.54, 5.117, 16.302], [6.908, 2.623, 23.013], [5.89, 4.349, 20.252], [5.497, 0.878, 22.525], [8.211, 7.574, 15.79], [1.334, 2.716, 20.811], [9.5, 4.374, 24.105], [9.6, 6.765, 19.975], [8.352, 9.627, 24.535], [0.669, 7.984, 20.42], [1.569, 8.961, 14.716], [8.02, 4.373, 22.726], [3.962, 3.196, 20.087], [6.908, 6.124, 23.013], [3.095, 9.628, 24.529], [8.354, 6.127, 24.535], [1.659, 2.629, 22.992], [8.096, 9.827, 18.36], [0.334, 0.786, 20.383], [9.225, 2.038, 20.365], [0.656, 0.452, 18.412], [6.912, 9.625, 23.009], [7.518, 5.595, 15.596], [4.69, 3.361, 12.779], [5.538, 2.623, 24.485], [5.493, 4.372, 22.527], [1.658, 6.13, 22.995], [2.774, 7.88, 22.711], [6.26, 8.238, 15.626], [8.023, 7.875, 22.721], [9.498, 7.876, 24.105], [2.379, 4.535, 19.891], [9.168, 9.51, 15.732], [5.494, 7.869, 22.526], [8.353, 2.623, 24.538], [9.501, 0.876, 24.104], [5.539, 6.121, 24.486], [9.522, 0.32, 17.173], [0.243, 4.378, 22.513], [1.317, 2.977, 16.531], [8.305, 1.799, 17.724], [6.676, 2.622, 20.941], [0.296, 2.629, 24.47], [0.776, 6.987, 14.24], [9.676, 9.437, 20.336], [4.242, 4.377, 24.107], [5.538, 9.625, 24.476], [5.089, 7.492, 20.419], [7.964, 4.404, 19.441], [2.777, 0.877, 22.709], [8.578, 7.08, 17.739], [4.242, 7.876, 24.107], [6.696, 6.142, 20.95], [0.277, 1.386, 15.852], [8.079, 8.158, 19.522], [2.773, 4.382, 22.711], [0.294, 6.127, 24.471], [9.557, 3.962, 20.604], [0.248, 0.883, 22.513], [4.243, 0.876, 24.105], [0.36, 4.536, 19.285], [3.577, 8.604, 19.797], [8.025, 0.876, 22.718], [10.466, 6.2, 17.904], [3.096, 2.628, 24.522], [3.096, 6.13, 24.526], [7.927, 3.87, 17.178], [9.524, 3.755, 12.579], [1.618, 9.773, 20.897], [7.01, 0.868, 19.655], [4.753, 8.196, 11.48], [3.633, 7.481, 17.14], [10.195, 4.208, 16.858], [0.324, 10.331, 13.863], [6.866, 9.477, 20.804], [5.846, 4.493, 14.618], [4.768, 0.864, 18.845], [1.067, 7.836, 18.448], [0.366, 5.131, 13.584], [3.717, 9.965, 16.298], [10.334, 6.84, 16.013], [5.71, 3.284, 18.392], [2.946, 9.562, 18.166], [4.288, 8.304, 15.171], [2.236, 3.405, 14.958], [9.145, 7.51, 13.887], [2.475, 4.424, 13.083], [4.241, 5.68, 20.019], [2.911, 2.543, 17.818]]}, "structure_after_r2SCAN": {"cell_angstrom": [10.5, 10.5, 30.0], "elements": "O Si Si O O Si Si O O Si O O O O O O Si Si O O O O O Si O O O O O Si O O Si Si Si O O O O O Si O Si O O Si O Si O O O O O O Si Si Si O Si O Si O O O O O Si Si Si O O O O O O O Hf O O Hf Hf O Hf O Hf O O Hf O O O Hf O O Hf O Hf O O Hf O O O O Hf O O O Hf Hf O O O Hf O Hf O Hf O O O Hf O Hf O Hf O O O Hf O O Hf O O Hf O Hf O O O Hf O O Ce Eu O Ce O O O Ce O Ce O O O O O O Ce Ce O O Eu O O", "tags": "01110110100100100000110011110000010110001101001101000110001101001101100012212112121121211212222111121122221221122221211121122112121112212211212211111111111111111111111", "positions_angstrom": [[3.617, 1.126, 7.595], [1.506, 1.603, 11.077], [8.128, 0.635, 12.131], [8.288, 0.916, 10.544], [2.63, 7.328, 5.769], [5.636, 6.897, 12.287], [3.286, 5.63, 16.525], [6.095, 4.151, 6.006], [0.486, 8.324, 12.461], [1.507, 3.139, 6.391], [9.418, 0.23, 6.222], [2.083, 8.291, 10.262], [2.141, 4.634, 6.152], [0.182, 6.115, 6.214], [6.037, 2.887, 10.409], [10.441, 2.784, 6.059], [6.279, 2.517, 6.196], [1.749, 6.162, 6.545], [7.219, 9.412, 7.074], [8.988, 1.961, 8.145], [1.596, 0.511, 12.282], [7.268, 3.703, 12.728], [2.459, 2.173, 5.495], [8.832, 9.543, 7.175], [6.942, 7.516, 12.974], [5.922, 6.129, 10.855], [8.754, 7.258, 11.132], [2.384, 6.688, 12.567], [9.32, 8.074, 6.779], [2.61, 7.685, 8.864], [4.846, 8.746, 6.535], [6.202, 2.205, 7.795], [6.778, 5.261, 6.996], [8.466, 7.935, 12.552], [9.443, 6.507, 7.15], [0.271, 1.251, 10.07], [6.623, 1.203, 12.417], [1.699, 2.822, 7.986], [9.465, 6.393, 8.782], [7.808, 2.2, 5.744], [4.398, 1.909, 18.746], [4.884, 6.122, 13.476], [3.26, 8.761, 6.312], [0.61, 6.244, 10.777], [5.09, 1.649, 5.479], [9.194, 1.832, 6.521], [2.818, 1.656, 10.103], [1.441, 7.437, 11.483], [9.324, 9.931, 8.674], [9.086, 4.607, 10.726], [3.969, 6.852, 9.178], [2.619, 8.9, 7.79], [6.53, 4.688, 8.496], [1.301, 3.043, 11.816], [6.123, 2.744, 12.02], [3.077, 2.262, 8.622], [6.088, 8.315, 7.442], [6.265, 6.781, 6.951], [9.558, 6.062, 10.335], [2.606, 6.05, 15.092], [3.602, 1.123, 5.964], [6.863, 2.745, 15.643], [8.343, 5.433, 6.651], [1.749, 6.509, 8.152], [8.435, 9.57, 12.524], [9.309, 1.373, 12.988], [5.746, 3.326, 8.873], [9.372, 0.916, 9.347], [5.185, 7.384, 10.068], [5.972, 8.356, 9.074], [3.092, 10.142, 5.462], [4.138, 3.494, 8.722], [6.463, 7.085, 18.892], [0.411, 7.202, 22.493], [0.46, 8.954, 24.448], [2.26, 4.834, 17.563], [1.826, 8.952, 22.973], [1.852, 5.481, 20.864], [4.634, 4.812, 16.206], [7.074, 1.945, 22.991], [6.051, 3.728, 20.324], [5.663, 0.2, 22.503], [8.372, 7.273, 15.802], [1.399, 2.058, 20.792], [9.666, 3.696, 24.083], [9.787, 6.152, 19.864], [8.518, 8.95, 24.513], [0.828, 7.303, 20.447], [1.672, 8.827, 14.747], [8.186, 3.695, 22.704], [4.126, 2.596, 20.244], [7.074, 5.446, 22.991], [3.261, 8.95, 24.507], [8.52, 5.449, 24.513], [1.825, 1.951, 22.97], [8.315, 9.358, 18.427], [0.46, 0.079, 20.401], [9.372, 1.333, 20.285], [0.803, -0.192, 18.443], [7.078, 8.947, 22.986], [7.734, 5.312, 15.583], [4.781, 3.225, 12.829], [5.704, 1.945, 24.463], [5.659, 3.695, 22.505], [1.824, 5.452, 22.972], [2.94, 7.202, 22.689], [6.426, 7.882, 15.679], [8.189, 7.197, 22.699], [9.664, 7.198, 24.083], [2.597, 3.928, 19.769], [9.282, 9.238, 15.731], [5.66, 7.191, 22.504], [8.519, 1.945, 24.516], [9.667, 0.199, 24.082], [5.705, 5.444, 24.464], [9.676, -0.041, 17.195], [0.409, 3.701, 22.491], [1.383, 2.819, 16.644], [8.343, 1.333, 17.706], [6.828, 1.955, 20.919], [0.462, 1.951, 24.448], [0.872, 6.896, 14.212], [9.843, 8.781, 20.406], [4.408, 3.699, 24.085], [5.704, 8.948, 24.454], [5.317, 6.875, 20.383], [8.192, 3.73, 19.493], [2.943, 0.2, 22.687], [8.791, 6.729, 17.703], [4.408, 7.198, 24.085], [6.848, 5.482, 20.954], [0.394, 1.153, 16.028], [8.29, 7.606, 19.504], [2.939, 3.704, 22.689], [0.46, 5.449, 24.449], [9.883, 3.226, 20.539], [0.414, 0.205, 22.491], [4.409, 0.198, 24.083], [0.603, 3.867, 19.152], [3.928, 8.111, 19.775], [8.191, 0.198, 22.696], [10.618, 5.738, 17.816], [3.262, 1.951, 24.5], [3.262, 5.452, 24.504], [7.932, 3.429, 17.223], [9.636, 3.662, 12.544], [1.809, 9.083, 20.856], [7.115, 0.277, 19.612], [4.817, 8.12, 11.512], [3.695, 7.138, 17.072], [10.176, 3.935, 16.807], [0.43, 10.233, 13.877], [7.012, 8.829, 20.771], [6.051, 4.373, 14.556], [4.782, 0.345, 18.801], [1.309, 7.291, 18.507], [0.47, 5.059, 13.567], [3.862, 9.628, 16.41], [10.521, 6.609, 16.007], [5.795, 2.771, 18.444], [2.968, 9.04, 18.267], [4.444, 8.121, 15.18], [2.194, 3.199, 15.023], [9.226, 7.327, 13.877], [2.638, 4.365, 13.166], [4.411, 5.085, 19.924], [2.98, 2.36, 18.028]]}, "run_times": ["melt and quench of 2 cells with the learned potential PET-MAD, 64 runs (167 atoms): 2,068 to 5,262 s each on 4 vCPUs (AMD EPYC, Intel Xeon).", "r²SCAN relaxation in VASP, 128 runs (167 atoms): 1,281 to 13,931 s each on 16 vCPUs (AMD EPYC, Intel Xeon).", "HSE06 single point in VASP, 4 runs (167 atoms): 1,666 to 3,541 s each on 16 vCPUs (AMD EPYC, Intel Xeon)."]}